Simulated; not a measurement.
{"subject": "Diffusion of Ge in place of Ni, with one Ni vacancy, along the Σ3 (112)[1-10] symmetric tilt boundary of NiAl (CsCl type)", "series": ["Vacancies, alone or with a guest, diffusing along the Σ3 (112)[1-10] symmetric tilt boundary of NiAl (CsCl type), in which the moving element changes", "Diffusion of Ge in place of Ni, with one Ni vacancy, along grain boundaries of NiAl (CsCl type), in which the boundary changes"], "method": "Plane-wave PAW r²SCAN in our DFT code, at a cutoff of 480 eV, with no spin–orbit coupling, zero-point energy, tunnelling or entropy. The periodic cell has 176 sites and one defect, 9.5 Å from its images. Its size is fixed, as are the atoms at its second boundary, 13.0 Å away. The perfect crystal's cell has 128 sites, and meshes that are about as dense. A learned potential proposed the defect's forms and the hops between them, some of several atoms at once, within about 4.5 Å of the boundary. An optimiser of ours then relaxed on r²SCAN's forces the forms that might be lowest, and the forms and saddles of the lowest routes, aiming at 0.03 eV/Å, on 5 k-points and with a Gaussian smearing of 0.25 eV. Those runs had no spin. It passed by those of the host's hops that the potential, corrected by the case's DFT results, put about 0.3 eV or more under their route's top. Hops in which atoms pass from site to site in a ring round the cell, or that take an antisite about half its width from the rest of the defect, were left out. Each relaxed hop was traced from end to end, in steps that move no atom by more than about 1 Å, so a short one may have no points but its ends and its top. No frequencies were calculated. Each energy is a single point on 29 k-points, with a search for lower electronic states, extrapolated from a smearing of 0.15 eV. There the program solves a few k-points and interpolates to the rest, and the search's trials take a coarser mesh. The other methods are such single points on r²SCAN's deciding structures, on 29 k-points, scaled to their own volume of NiAl: PBEsol (360 eV, lengths × 0.9993) and RPBE (360 eV, lengths × 1.0186). Lengths, charges and moments are r²SCAN's. A route is a chain of hops that carries Ge on without end, at least partly along the named direction, and its migration barrier is its highest point over that defect's lowest form. A guest and its vacancy or extra atom travel together, within about half the cell's width, so routes on which they part are left out. Of the host's atoms only Ni was sent from site to site, so forms and routes with antisites weren't sought, though any that turned up count. They could raise or lower the barrier. Each migration barrier counts from the lowest state in its own cell, so where the boundary binds the mover it can have a higher one than the crystal and still carry more.", "known_errors": "In random cases without a gap, a second search, twice as hard and on another potential, changed the easiest direction's value by 0.03 eV on average (2% of the mean value), and by over 0.1 eV in 4 of 32, and the other direction's by 0.02 eV on average (1% of the mean value), and by over 0.1 eV in 3 of 32. In tests, mostly of metals' grain boundaries, a new search in a cell of about twice the area changed the easiest direction's value by 0.15 eV on average (8% of the mean value), and by over 0.1 eV in 7 of 12, and the other direction's by 0.13 eV on average (6% of the mean value), and by over 0.1 eV in 3 of 11. One ordered boundary or interface at 0 K isn't a real one, which is more disordered and has many routes. ", "lab_check": "Too few measurements could be compared to pass or fail our migration barriers in conducting compounds. The mean error of r²SCAN was 1.56 eV for 3 loosely measured activation energies of guests in films of TiN (205% of their size, with all of ours too high). Such measurements disagree widely, and a film may have open gaps between its grains.", "clean_boundary": {"method": "r²SCAN", "crystal": "CsCl type", "sigma": 3, "disorientation_deg": 60.0, "energy_J_m2": 0.427, "excess_volume_A": 0.12, "roomiest_hole_radius_A": 1.81, "roomiest_hole_radius_in_the_bulk_A": 1.6, "repeat_in_coincidence_cells": 1, "found_by": "A search of 1,011 trials on interatomic potentials, ranked by the learned PET-MAD, varied the grains' slide, the boundary's number of atoms and its repeat, at the crystal's composition. r²SCAN relaxed the lowest candidates, and this is the lowest of those that ended soundly, or the simplest that ties with it."}, "doubts": ["Some of these results are doubtful; see the notes after them."], "in_the_perfect_crystal": [{"defect": "Ge in place of Ni, with one Ni vacancy", "searched": {"PET-MAD": {"starts": 20, "forms": 8, "paths": 15}, "r²SCAN": {"forms": 5, "paths": 4}}, "forms": [{"form": "A", "Ge": {"neighbours_A": {"Al": [2.57, 2.57, 2.57, 2.61, 2.61, 2.62, 2.64, 2.66], "Ni": [2.76, 2.76, 2.77, 2.95, 2.95, 2.95]}, "next_atom_beyond_those_A": 3.96, "Voronoi_volume_A3": 13.0, "from_the_nearest_Ni_site_A": 0.12, "Bader_charge_e": -1.58}, "emptiest_Ni_site_before_it_was_emptied": {"neighbours_A": {"Al": [2.48, 2.48, 2.48, 2.48, 2.48, 2.48, 2.48, 2.48], "Ni": [2.86, 2.86, 2.86, 2.86, 2.86, 2.86]}, "next_atom_beyond_those_A": 4.05, "Voronoi_volume_A3": 11.7}, "nearest_atom_to_that_site_now_A": 2.2, "Ge_to_that_A": 4.84, "over_the_lowest_form_eV": {"r²SCAN": 0.0}}, {"form": "B", "Ge": {"neighbours_A": {"Al": [2.59, 2.59, 2.59, 2.59, 2.6, 2.6, 2.61, 2.61], "Ni": [2.82, 2.83, 2.84, 2.85, 2.89, 2.92]}, "next_atom_beyond_those_A": 4.0, "Voronoi_volume_A3": 13.0, "from_the_nearest_Ni_site_A": 0.04, "Bader_charge_e": -1.57}, "emptiest_Ni_site_before_it_was_emptied": {"neighbours_A": {"Al": [2.48, 2.48, 2.48, 2.48, 2.48, 2.48, 2.48, 2.48], "Ni": [2.86, 2.86, 2.86, 2.86, 2.86, 2.86]}, "next_atom_beyond_those_A": 4.05, "Voronoi_volume_A3": 11.7}, "nearest_atom_to_that_site_now_A": 2.35, "Ge_to_that_A": 4.01, "over_the_lowest_form_eV": {"r²SCAN": 0.08}}, {"form": "C", "Ge": {"neighbours_A": {"Al": [2.58, 2.58, 2.58, 2.58, 2.6, 2.6, 2.6, 2.6], "Ni": [2.83, 2.84, 2.84, 2.86, 2.86]}, "next_atom_beyond_those_A": 4.03, "Voronoi_volume_A3": 13.2, "from_the_nearest_Ni_site_A": 0.01, "Bader_charge_e": -1.85}, "emptiest_Ni_site_before_it_was_emptied": {"neighbours_A": {"Al": [2.48, 2.48, 2.48, 2.48, 2.48, 2.48, 2.48, 2.48], "Ni": [2.86, 2.86, 2.86, 2.86, 2.86, 2.86]}, "next_atom_beyond_those_A": 4.05, "Voronoi_volume_A3": 11.7}, "nearest_atom_to_that_site_now_A": 2.44, "Ge_to_that_A": 2.86, "over_the_lowest_form_eV": {"r²SCAN": 0.1}}, {"form": "D", "Ge": {"neighbours_A": {"Ni": [2.38, 2.45, 2.45, 2.45, 2.45, 2.53], "Al": [2.61, 2.73, 2.73, 2.89, 2.92, 3.13, 3.13]}, "next_atom_beyond_those_A": 3.81, "Voronoi_volume_A3": 13.1, "from_the_nearest_Ni_site_A": 2.3, "Bader_charge_e": -0.46}, "antisites": ["Al on Ni, 4.0 Å from the empty site", "Ge on Al, 2.5 Å from the empty site"], "element_of_the_empty_site": "Ni", "emptiest_Ni_site_before_it_was_emptied": {"neighbours_A": {"Al": [2.48, 2.48, 2.48, 2.48, 2.48, 2.48, 2.48, 2.48], "Ni": [2.86, 2.86, 2.86, 2.86, 2.86, 2.86]}, "next_atom_beyond_those_A": 4.05, "Voronoi_volume_A3": 11.7}, "nearest_atom_to_that_site_now_A": 0.04, "Ge_to_that_A": 2.65, "host_atoms_well_off_their_sites": 1, "over_the_lowest_form_eV": {"r²SCAN": 0.12}}, {"form": "E", "Ge": {"neighbours_A": {"Ni": [2.41, 2.43, 2.43, 2.46, 2.46, 2.48], "Al": [2.61, 2.75, 2.88, 2.88, 2.94, 2.94, 3.11]}, "next_atom_beyond_those_A": 3.95, "Voronoi_volume_A3": 13.1, "from_the_nearest_Ni_site_A": 2.39, "Bader_charge_e": -0.47}, "antisites": ["Al on Ni, 2.9 Å from the empty site", "Ge on Al, 2.5 Å from the empty site"], "element_of_the_empty_site": "Ni", "emptiest_Ni_site_before_it_was_emptied": {"neighbours_A": {"Al": [2.48, 2.48, 2.48, 2.48, 2.48, 2.48, 2.48, 2.48], "Ni": [2.86, 2.86, 2.86, 2.86, 2.86, 2.86]}, "next_atom_beyond_those_A": 4.05, "Voronoi_volume_A3": 11.7}, "nearest_atom_to_that_site_now_A": 0.07, "Ge_to_that_A": 2.57, "host_atoms_well_off_their_sites": 1, "over_the_lowest_form_eV": {"r²SCAN": 0.38}}], "main_hops": [{"hop": 1, "between_forms": ["C", "C"], "atoms_that_move_A": [["Ge", 2.85]], "Ge_at_the_top": {"neighbours_A": {"Al": [2.29, 2.36, 2.4, 2.47]}, "next_atom_beyond_those_A": 2.84, "Voronoi_volume_A3": 16.1}, "top_over_its_two_ends_eV": {"r²SCAN": [2.03, 2.03]}, "top_over_the_lowest_form_eV": {"r²SCAN": 2.12}}, {"hop": 2, "between_forms": ["D", "E"], "atoms_that_move_A": [["Ni", 2.91]], "Ni_at_the_top": {"neighbours_A": {"Ge": [2.15], "Al": [2.24, 2.31, 2.43]}, "next_atom_beyond_those_A": 2.78, "Voronoi_volume_A3": 15.1}, "top_over_its_two_ends_eV": {"r²SCAN": [2.54, 2.28]}, "top_over_the_lowest_form_eV": {"r²SCAN": 2.66}}], "lowest_route_in_any_direction": {"hops_in_a_repeat": 9, "repeat_A": 2.86, "highest_hop": 2, "migration_barrier_eV": {"r²SCAN": 2.66, "PBEsol": 2.59, "RPBE": 2.38}}}], "at_the_boundary": [{"defect": "Ge in place of Ni, with one Ni vacancy", "searched": {"PET-MAD": {"starts": 76, "forms": 64, "paths": 663}, "r²SCAN": {"forms": 28, "paths": 27, "further_tops_looked_at": 15}}, "forms": [{"form": "A", "Ge": {"height_A": 0.0, "neighbours_A": {"Ni": [2.42, 2.43], "Al": [2.52, 2.52, 2.61, 2.61, 3.04, 3.05, 3.12, 3.12, 3.12, 3.13]}, "next_atom_beyond_those_A": 3.71, "Voronoi_volume_A3": 15.6, "from_the_nearest_Ni_site_A": 1.29}, "emptiest_Ni_site_before_it_was_emptied": {"height_A": 1.26, "neighbours_A": {"Al": [2.45, 2.45, 2.45, 2.46, 2.51, 2.54, 2.54], "Ni": [2.52, 2.82, 2.85, 2.85, 2.88, 2.88]}, "next_atom_beyond_those_A": 3.54, "Voronoi_volume_A3": 12.0}, "nearest_atom_to_that_site_now_A": 1.3, "Ge_to_that_A": 1.3, "over_the_lowest_form_eV": {"r²SCAN": 0.0}}, {"form": "B", "Ge": {"height_A": 0.99, "neighbours_A": {"Ni": [2.33, 2.68, 2.7, 3.03, 3.04, 3.05], "Al": [2.54, 2.61, 2.61, 2.62, 2.63, 2.67, 2.76]}, "next_atom_beyond_those_A": 3.36, "Voronoi_volume_A3": 13.1, "from_the_nearest_Ni_site_A": 0.28}, "emptiest_Ni_site_before_it_was_emptied": {"height_A": 2.35, "neighbours_A": {"Al": [2.43, 2.43, 2.47, 2.49, 2.49, 2.5, 2.5, 2.52], "Ni": [2.85, 2.85, 2.89, 2.89, 2.9, 2.9]}, "next_atom_beyond_those_A": 4.01, "Voronoi_volume_A3": 11.8}, "nearest_atom_to_that_site_now_A": 2.28, "Ge_to_that_A": 5.05, "over_the_lowest_form_eV": {"r²SCAN": 0.45}}, {"form": "C", "Ge": {"height_A": 0.96, "neighbours_A": {"Ni": [2.31, 2.64, 2.65], "Al": [2.54, 2.62, 2.62, 2.63, 2.64, 2.68, 2.8]}, "next_atom_beyond_those_A": 3.07, "Voronoi_volume_A3": 13.1, "from_the_nearest_Ni_site_A": 0.35}, "emptiest_Ni_site_before_it_was_emptied": {"height_A": 1.26, "neighbours_A": {"Al": [2.45, 2.45, 2.45, 2.46, 2.51, 2.54, 2.54], "Ni": [2.52, 2.82, 2.85, 2.85, 2.88, 2.88]}, "next_atom_beyond_those_A": 3.54, "Voronoi_volume_A3": 12.0}, "nearest_atom_to_that_site_now_A": 2.25, "Ge_to_that_A": 5.28, "over_the_lowest_form_eV": {"r²SCAN": 0.6}}, {"form": "D", "Ge": {"height_A": 0.9, "neighbours_A": {"Ni": [2.31, 2.6], "Al": [2.51, 2.59, 2.61, 2.62, 2.66, 2.73, 2.87]}, "next_atom_beyond_those_A": 3.09, "Voronoi_volume_A3": 14.0, "from_the_nearest_Ni_site_A": 0.41}, "emptiest_Ni_site_before_it_was_emptied": {"height_A": 0.0, "neighbours_A": {"Al": [2.48, 2.48, 2.52, 2.52, 2.55, 2.55, 2.55, 2.55], "Ni": [2.88, 2.88, 2.88, 2.88, 2.89, 2.89]}, "next_atom_beyond_those_A": 4.04, "Voronoi_volume_A3": 12.3}, "nearest_atom_to_that_site_now_A": 2.45, "Ge_to_that_A": 2.62, "over_the_lowest_form_eV": {"r²SCAN": 0.88}}, {"form": "E", "Ge": {"height_A": 0.01, "neighbours_A": {"Al": [2.49, 2.62, 2.63, 2.65, 2.67, 2.68, 2.69, 2.76], "Ni": [2.67, 2.68, 2.76, 2.89, 3.09]}, "next_atom_beyond_those_A": 3.87, "Voronoi_volume_A3": 13.6, "from_the_nearest_Ni_site_A": 0.16}, "emptiest_Ni_site_before_it_was_emptied": {"height_A": 1.26, "neighbours_A": {"Al": [2.45, 2.45, 2.45, 2.46, 2.51, 2.54, 2.54], "Ni": [2.52, 2.82, 2.85, 2.85, 2.88, 2.88]}, "next_atom_beyond_those_A": 3.54, "Voronoi_volume_A3": 12.0}, "nearest_atom_to_that_site_now_A": 2.35, "Ge_to_that_A": 2.83, "over_the_lowest_form_eV": {"r²SCAN": 0.93}}, {"form": "F", "Ge": {"height_A": 1.32, "neighbours_A": {"Ni": [2.37, 2.39, 2.4, 2.45, 2.52], "Al": [2.63, 2.71, 2.72, 2.84, 2.94]}, "next_atom_beyond_those_A": 3.01, "Voronoi_volume_A3": 13.7, "from_the_nearest_Ni_site_A": 2.35}, "antisites": ["Al on Ni, 2.9 Å from the empty site", "Ge on Al, 2.4 Å from the empty site"], "element_of_the_empty_site": "Ni", "emptiest_Ni_site_before_it_was_emptied": {"height_A": 0.0, "neighbours_A": {"Al": [2.48, 2.48, 2.52, 2.52, 2.55, 2.55, 2.55, 2.55], "Ni": [2.88, 2.88, 2.88, 2.88, 2.89, 2.89]}, "next_atom_beyond_those_A": 4.04, "Voronoi_volume_A3": 12.3}, "nearest_atom_to_that_site_now_A": 0.12, "Ge_to_that_A": 2.61, "host_atoms_well_off_their_sites": 1, "over_the_lowest_form_eV": {"r²SCAN": 0.97}}, {"form": "G", "Ge": {"height_A": 0.1, "neighbours_A": {"Ni": [2.4, 2.43, 2.43, 2.49, 2.51, 2.57], "Al": [2.62, 2.8, 2.9, 2.9]}, "next_atom_beyond_those_A": 3.06, "Voronoi_volume_A3": 14.0, "from_the_nearest_Ni_site_A": 2.35}, "antisites": ["Al on Ni, 2.9 Å from the empty site", "Ge on Al, 2.5 Å from the empty site"], "element_of_the_empty_site": "Ni", "emptiest_Ni_site_before_it_was_emptied": {"height_A": 1.26, "neighbours_A": {"Al": [2.45, 2.45, 2.45, 2.46, 2.51, 2.54, 2.54], "Ni": [2.52, 2.82, 2.85, 2.85, 2.88, 2.88]}, "next_atom_beyond_those_A": 3.54, "Voronoi_volume_A3": 12.0}, "nearest_atom_to_that_site_now_A": 0.19, "Ge_to_that_A": 2.67, "host_atoms_well_off_their_sites": 1, "over_the_lowest_form_eV": {"r²SCAN": 1.13}}, {"form": "H", "Ge": {"height_A": 0.83, "neighbours_A": {"Ni": [2.29, 2.3, 2.52], "Al": [2.57, 2.63, 2.67, 2.73, 2.74, 2.77]}, "next_atom_beyond_those_A": 3.03, "Voronoi_volume_A3": 13.7, "from_the_nearest_Ni_site_A": 0.67}, "antisites": ["Al on Ni, 4.1 Å from the empty site", "Ni on Al, 2.6 Å from the empty site"], "element_of_the_empty_site": "Ni", "emptiest_Ni_site_before_it_was_emptied": {"height_A": 0.0, "neighbours_A": {"Al": [2.48, 2.48, 2.52, 2.52, 2.55, 2.55, 2.55, 2.55], "Ni": [2.88, 2.88, 2.88, 2.88, 2.89, 2.89]}, "next_atom_beyond_those_A": 4.04, "Voronoi_volume_A3": 12.3}, "nearest_atom_to_that_site_now_A": 2.31, "Ge_to_that_A": 2.43, "host_atoms_well_off_their_sites": 2, "over_the_lowest_form_eV": {"r²SCAN": 1.46}}], "main_hops": [{"hop": 1, "between_forms": ["G", "E"], "atoms_that_move_A": [["Al", 2.53], ["Ge", 2.25]], "Ge_at_the_top": {"height_A": 0.04, "neighbours_A": {"Ni": [2.35, 2.45, 2.48], "Al": [2.53, 2.58, 2.61, 2.61, 2.69]}, "next_atom_beyond_those_A": 3.0, "Voronoi_volume_A3": 13.9}, "top_over_its_two_ends_eV": {"r²SCAN": [0.92, 1.11]}, "top_over_the_lowest_form_eV": {"r²SCAN": 2.05}}, {"hop": 2, "between_forms": ["A", "D"], "atoms_that_move_A": [["Ni", 3.02], ["Ge", 0.9]], "Ge_at_the_top": {"height_A": 1.17, "neighbours_A": {"Ni": [2.24, 2.61, 2.76, 2.97], "Al": [2.55, 2.59, 2.59, 2.63, 2.65, 2.67, 2.68]}, "next_atom_beyond_those_A": 3.05, "Voronoi_volume_A3": 13.0}, "top_over_its_two_ends_eV": {"r²SCAN": [2.59, 1.72]}, "top_over_the_lowest_form_eV": {"r²SCAN": 2.59}}, {"hop": 3, "between_forms": ["G", "one that isn't listed"], "atoms_that_move_A": [["Ni", 2.87]], "Ni_at_the_top": {"height_A": 0.53, "neighbours_A": {"Ge": [2.27], "Al": [2.32, 2.33, 2.48], "Ni": [2.41]}, "next_atom_beyond_those_A": 2.89, "Voronoi_volume_A3": 15.2}, "top_over_the_lowest_form_eV": {"r²SCAN": 2.6}}, {"hop": 4, "between_forms": ["F", "H"], "atoms_that_move_A": [["Al", 2.52], ["Al", 2.4], ["Ni", 2.09], ["Ge", 1.9]], "Ge_at_the_top": {"height_A": 1.0, "neighbours_A": {"Ni": [2.32, 2.34]}, "next_atom_beyond_those_A": 2.59, "Voronoi_volume_A3": 13.3}, "top_over_its_two_ends_eV": {"r²SCAN": [1.76, 1.28]}, "top_over_the_lowest_form_eV": {"r²SCAN": 2.73}}, {"hop": 5, "between_forms": ["D", "B"], "atoms_that_move_A": [["Ni", 2.91]], "Ni_at_the_top": {"height_A": 0.84, "neighbours_A": {"Al": [2.22, 2.3, 2.31]}, "next_atom_beyond_those_A": 2.6, "Voronoi_volume_A3": 14.7}, "top_over_its_two_ends_eV": {"r²SCAN": [2.17, 2.59]}, "top_over_the_lowest_form_eV": {"r²SCAN": 3.04}}, {"hop": 6, "between_forms": ["C", "B"], "atoms_that_move_A": [["Ni", 2.96]], "Ni_at_the_top": {"height_A": 1.41, "neighbours_A": {"Al": [2.18, 2.21, 2.35, 2.41]}, "next_atom_beyond_those_A": 2.79, "Voronoi_volume_A3": 14.8}, "top_over_its_two_ends_eV": {"r²SCAN": [2.45, 2.59]}, "top_over_the_lowest_form_eV": {"r²SCAN": 3.04}}], "lowest_route_along_[1-10]": {"hops_in_a_repeat": 9, "repeat_A": {"[1-10]": 4.05, "[11-1]": 0.0}, "highest_hop": 3, "migration_barrier_eV": {"r²SCAN": 2.6, "PBEsol": 2.54, "RPBE": 2.34}}, "lowest_route_along_[11-1]": {"hops_in_a_repeat": 16, "repeat_A": {"[1-10]": 0.0, "[11-1]": 4.96}, "highest_hop": 6, "migration_barrier_eV": {"r²SCAN": 3.04, "PBEsol": 2.89, "RPBE": 2.62}}}], "result": {"in the perfect crystal": {"migration_barrier_eV": {"r²SCAN": 2.66, "PBEsol": 2.59, "RPBE": 2.38}}, "along [1-10]": {"migration_barrier_eV": {"r²SCAN": 2.6, "PBEsol": 2.54, "RPBE": 2.34}}, "along [11-1]": {"migration_barrier_eV": {"r²SCAN": 3.04, "PBEsol": 2.89, "RPBE": 2.62}}, "segregation_energy_eV_negative_if_bound": {"r²SCAN": -0.98, "PBEsol": -0.97, "RPBE": -0.89}, "easiest_top_over_the_lowest_state_in_the_perfect_crystal_eV": {"r²SCAN": 1.63, "PBEsol": 1.56, "RPBE": 1.45}, "easiest_direction_less_the_perfect_crystal_eV": {"r²SCAN": -0.06, "PBEsol": -0.05, "RPBE": -0.04}, "agreement": "In r²SCAN the migration barrier is lower along the boundary. In PBEsol and RPBE the difference is within 0.05 eV of zero. They span 0.02 eV, or 33% of the largest.", "with_the_segregation_energy_counted": {"about": "That difference plus the segregation energy is the change in the activation energy of the flux that this defect carries, while it's dilute and in equilibrium with the perfect crystal. A strongly bound one soon fills its sites, and then gains less. Another defect may carry more.", "easiest_direction_less_the_perfect_crystal_eV": {"r²SCAN": -1.04, "PBEsol": -1.03, "RPBE": -0.93}, "agreement": "The methods agree on the sign. In r²SCAN, PBEsol and RPBE that flux has a lower activation energy along the boundary. They span 0.11 eV, or 11% of the largest."}, "second_code": "On the same structures and the relaxations' k-points, r²SCAN gives the easiest route a migration barrier of 2.60 eV in our DFT code and 2.66 eV in VASP, 2% apart.", "log10_rates": {"about": "The common logarithm of (kT/h) exp(−E/kT), per second, with that migration barrier as E. The prefactor is assumed, and entropies and correlation are left out, so it may be off by a few powers of ten. It's for a defect that is already there.", "at_100_C": {"easiest direction": {"r²SCAN": -22.2, "PBEsol": -21.4, "RPBE": -18.7, "spread": 3.5}, "perfect crystal": {"r²SCAN": -23.0, "PBEsol": -22.1, "RPBE": -19.3, "spread": 3.7}}, "at_400_C": {"easiest direction": {"r²SCAN": -6.3, "PBEsol": -5.9, "RPBE": -4.4, "spread": 1.9}, "perfect crystal": {"r²SCAN": -6.8, "PBEsol": -6.2, "RPBE": -4.7, "spread": 2.1}}}}, "structures": {"of": "Ge in place of Ni, with one Ni vacancy, at the boundary, relaxed in r²SCAN", "cell_A": [[8.0999, 4.9602, 0.0], [-8.0999, 4.9602, 0.0], [0.0, 0.0, 25.9508]], "boundary_at_z_A": 12.98, "symbols": "Al Al Al Al Al Al Al Al Al Al Al Al Ni Ni Ni Ni Ni Ni Ni Ni Ni Ni Ni Ni Al Al Al Al Al Al Al Al Al Al Al Al Al Al Al Al Al Al Al Al Al Al Al Al Al Al Al Al Al Al Al Al Al Al Al Al Al Al Al Al Al Al Al Al Al Al Al Al Al Al Al Al Al Al Al Al Al Al Al Al Al Al Al Al Al Al Al Al Al Al Al Al Al Al Al Al Ni Ni Ni Ni Ni Ni Ni Ni Ni Ni Ni Ni Ni Ni Ni Ni Ni Ni Ni Ni Ni Ni Ni Ni Ni Ni Ni Ni Ni Ni Ni Ni Ni Ni Ni Ni Ni Ni Ni Ni Ni Ni Ni Ni Ni Ni Ni Ni Ni Ni Ni Ni Ni Ni Ni Ni Ni Ni Ni Ni Ni Ni Ni Ni Ni Ni Ni Ni Ni Ni Ni Ni Ni Ni Ge", "lowest_form_A": [[-1.01, 5.8, 0.0], [-3.04, 7.44, 1.31], [-3.04, 7.44, 24.64], [3.04, 0.83, 0.0], [1.01, 2.48, 1.31], [1.01, 2.48, 24.64], [3.04, 5.8, 0.0], [1.01, 7.44, 1.31], [1.01, 7.44, 24.64], [7.09, 5.8, 0.0], [5.06, 7.44, 1.31], [5.06, 7.44, 24.64], [-1.01, 8.28, 0.0], [-3.04, 9.89, 1.26], [-3.04, 9.89, 24.69], [3.04, 3.32, 0.0], [1.01, 4.93, 1.26], [1.01, 4.93, 24.69], [3.04, 8.28, 0.0], [1.01, 9.89, 1.26], [1.01, 9.89, 24.69], [7.09, 8.28, 0.0], [5.06, 9.89, 1.26], [5.06, 9.89, 24.69], [-1.01, 9.1, 2.38], [-3.04, 5.79, 3.56], [-1.01, 7.45, 4.72], [-3.04, 9.1, 5.9], [-1.01, 5.78, 7.06], [-3.04, 7.44, 8.24], [-1.01, 9.12, 9.4], [-2.99, 5.76, 10.61], [-1.01, 7.52, 11.63], [-3.05, 9.1, 12.98], [-1.01, 7.52, 14.32], [-2.99, 5.76, 15.35], [-1.01, 9.12, 16.55], [-3.04, 7.44, 17.71], [-1.01, 5.78, 18.89], [-3.04, 9.1, 20.05], [-1.01, 7.44, 21.23], [-3.04, 5.79, 22.39], [-1.01, 9.1, 23.57], [3.04, 4.14, 2.38], [1.01, 0.83, 3.56], [3.04, 2.49, 4.72], [1.01, 4.15, 5.92], [3.04, 0.82, 7.06], [1.01, 2.47, 8.23], [3.05, 4.13, 9.4], [1.01, 0.81, 10.58], [3.06, 2.46, 11.66], [1.19, 4.05, 12.98], [3.06, 2.46, 14.29], [1.01, 0.81, 15.37], [3.05, 4.13, 16.55], [1.01, 2.48, 17.72], [3.04, 0.82, 18.89], [1.01, 4.14, 20.03], [3.04, 2.48, 21.23], [1.01, 0.83, 22.39], [3.04, 4.14, 23.57], [3.04, 9.1, 2.38], [1.01, 5.79, 3.56], [3.04, 7.45, 4.72], [1.01, 9.1, 5.9], [3.03, 5.78, 7.06], [1.02, 7.44, 8.24], [3.02, 9.09, 9.4], [0.96, 5.76, 10.61], [3.01, 7.42, 11.66], [1.02, 9.1, 12.98], [3.01, 7.42, 14.29], [0.96, 5.76, 15.34], [3.02, 9.09, 16.55], [1.02, 7.44, 17.71], [3.03, 5.78, 18.89], [1.01, 9.1, 20.05], [3.04, 7.44, 21.23], [1.01, 5.79, 22.39], [3.04, 9.1, 23.57], [7.09, 9.1, 2.38], [5.06, 5.79, 3.56], [7.09, 7.45, 4.73], [5.07, 9.11, 5.92], [7.09, 5.79, 7.06], [5.06, 7.43, 8.23], [7.09, 9.11, 9.44], [5.06, 5.77, 10.58], [7.09, 7.5, 11.67], [4.89, 9.01, 12.98], [7.09, 7.5, 14.29], [5.07, 5.77, 15.37], [7.09, 9.11, 16.52], [5.06, 7.44, 17.72], [7.09, 5.79, 18.89], [5.07, 9.1, 20.04], [7.09, 7.44, 21.22], [5.06, 5.78, 22.39], [7.09, 9.1, 23.57], [-1.01, 6.61, 2.35], [-3.04, 8.28, 3.58], [-1.01, 4.97, 4.73], [-3.04, 6.63, 5.88], [-1.01, 8.26, 7.08], [-3.04, 9.92, 8.22], [-1.01, 6.63, 9.35], [-3.03, 8.26, 10.61], [-3.06, 6.6, 12.98], [-3.04, 8.26, 15.34], [-1.01, 6.63, 16.6], [-3.04, 9.92, 17.73], [-1.01, 8.26, 18.87], [-3.04, 6.63, 20.07], [-1.01, 4.97, 21.22], [-3.04, 8.28, 22.37], [-1.01, 6.61, 23.6], [3.04, 1.64, 2.35], [1.01, 3.32, 3.58], [3.04, 0.01, 4.73], [1.01, 1.67, 5.88], [3.03, 3.29, 7.08], [1.0, 4.96, 8.27], [3.03, 1.64, 9.39], [1.05, 3.27, 10.58], [3.04, 0.03, 11.69], [0.98, 1.66, 12.97], [3.04, 0.03, 14.26], [1.05, 3.27, 15.38], [3.03, 1.64, 16.56], [1.0, 4.96, 17.68], [3.03, 3.29, 18.87], [1.01, 1.67, 20.07], [3.04, 0.01, 21.22], [1.01, 3.32, 22.37], [3.04, 1.64, 23.6], [3.04, 6.6, 2.35], [1.01, 8.28, 3.58], [3.03, 4.97, 4.73], [1.01, 6.63, 5.88], [3.04, 8.25, 7.08], [1.01, 9.92, 8.22], [3.04, 6.59, 9.39], [1.01, 8.26, 10.61], [3.03, 4.99, 11.69], [1.03, 6.6, 12.98], [3.04, 4.99, 14.26], [1.01, 8.26, 15.34], [3.04, 6.6, 16.56], [1.01, 9.92, 17.72], [3.04, 8.25, 18.87], [1.01, 6.63, 20.07], [3.03, 4.97, 21.22], [1.01, 8.28, 22.37], [3.04, 6.6, 23.6], [7.09, 6.61, 2.35], [5.06, 8.28, 3.58], [7.09, 4.97, 4.74], [5.06, 6.63, 5.88], [7.09, 8.25, 7.09], [5.07, 9.92, 8.27], [7.09, 6.63, 9.41], [5.02, 8.23, 10.57], [7.09, 5.03, 11.72], [5.1, 6.62, 12.97], [7.09, 5.03, 14.23], [5.02, 8.23, 15.38], [7.09, 6.63, 16.54], [5.07, 9.92, 17.68], [7.09, 8.25, 18.86], [5.06, 6.63, 20.07], [7.09, 4.96, 21.21], [5.06, 8.28, 22.37], [7.09, 6.61, 23.6], [-1.01, 5.29, 12.97]], "top_of_the_easiest_route_A": [[-1.01, 5.8, 0.0], [-3.04, 7.44, 1.31], [-3.04, 7.44, 24.64], [3.04, 0.83, 0.0], [1.01, 2.48, 1.31], [1.01, 2.48, 24.64], [3.04, 5.8, 0.0], [1.01, 7.44, 1.31], [1.01, 7.44, 24.64], [7.09, 5.8, 0.0], [5.06, 7.44, 1.31], [5.06, 7.44, 24.64], [-1.01, 8.28, 0.0], [-3.04, 9.89, 1.26], [-3.04, 9.89, 24.69], [3.04, 3.32, 0.0], [1.01, 4.93, 1.26], [1.01, 4.93, 24.69], [3.04, 8.28, 0.0], [1.01, 9.89, 1.26], [1.01, 9.89, 24.69], [7.09, 8.28, 0.0], [5.06, 9.89, 1.26], [5.06, 9.89, 24.69], [-1.01, 9.07, 2.38], [-3.04, 5.75, 3.56], [-1.01, 7.38, 4.72], [-3.04, 9.01, 5.9], [-1.01, 5.67, 7.07], [-3.04, 7.3, 8.25], [-1.01, 8.94, 9.41], [-3.01, 5.65, 10.61], [-1.05, 7.23, 11.74], [-3.02, 9.01, 13.0], [-0.98, 7.66, 14.38], [-3.0, 6.08, 15.58], [-1.01, 9.28, 16.59], [-3.04, 7.63, 17.78], [-1.02, 5.91, 18.94], [-3.04, 9.21, 20.06], [-1.01, 7.52, 21.25], [-3.04, 5.83, 22.41], [-1.01, 9.12, 23.57], [3.04, 4.11, 2.38], [1.01, 0.79, 3.56], [3.04, 2.42, 4.73], [1.02, 4.06, 5.91], [3.04, 0.72, 7.08], [1.02, 2.35, 8.26], [3.03, 3.99, 9.42], [1.0, 0.69, 10.6], [3.07, 2.3, 11.72], [1.0, 4.13, 13.01], [3.02, 2.77, 14.37], [0.98, 0.95, 15.43], [3.02, 4.3, 16.61], [1.0, 2.62, 17.76], [3.04, 0.95, 18.93], [0.99, 4.24, 20.07], [3.03, 2.55, 21.25], [1.01, 0.87, 22.4], [3.04, 4.16, 23.57], [3.04, 9.08, 2.38], [1.01, 5.75, 3.56], [3.04, 7.38, 4.71], [1.01, 9.02, 5.91], [3.04, 5.67, 7.05], [1.01, 7.31, 8.25], [3.02, 8.94, 9.36], [1.03, 5.65, 10.6], [3.02, 7.23, 11.67], [0.94, 9.04, 12.95], [2.99, 7.5, 14.31], [0.95, 5.88, 15.38], [3.05, 9.24, 16.58], [1.03, 7.59, 17.76], [3.02, 5.9, 18.91], [1.03, 9.2, 20.07], [3.04, 7.51, 21.24], [1.01, 5.83, 22.4], [3.04, 9.12, 23.58], [7.09, 9.08, 2.38], [5.06, 5.75, 3.55], [7.09, 7.38, 4.72], [5.07, 9.02, 5.91], [7.09, 5.67, 7.06], [5.07, 7.3, 8.2], [7.11, 8.93, 9.37], [5.06, 5.63, 10.58], [7.13, 7.2, 11.68], [3.22, 0.25, 13.95], [7.1, 7.62, 14.29], [5.06, 5.99, 15.39], [7.05, 9.27, 16.52], [5.05, 7.62, 17.68], [7.09, 5.92, 18.9], [5.06, 9.2, 20.07], [7.08, 7.52, 21.23], [5.06, 5.83, 22.39], [7.08, 9.12, 23.58], [-1.01, 6.59, 2.35], [-3.04, 8.24, 3.58], [-1.01, 4.91, 4.74], [-3.04, 6.54, 5.89], [-1.02, 8.14, 7.09], [-3.04, 9.77, 8.24], [-1.01, 6.47, 9.41], [-3.04, 8.14, 10.6], [-0.93, 4.71, 11.62], [-2.0, 5.77, 13.5], [-3.04, 8.53, 15.43], [-0.97, 6.79, 16.68], [-3.04, 10.12, 17.74], [-0.99, 8.4, 18.92], [-3.04, 6.73, 20.11], [-1.02, 5.04, 21.25], [-3.04, 8.33, 22.37], [-1.01, 6.63, 23.6], [3.04, 1.62, 2.35], [1.02, 3.29, 3.58], [3.04, -0.05, 4.74], [1.02, 1.59, 5.89], [3.04, 3.18, 7.1], [1.03, 4.84, 8.24], [3.05, 1.5, 9.44], [1.03, 3.18, 10.67], [3.0, -0.21, 11.63], [1.11, 1.62, 13.05], [1.0, 3.43, 15.42], [3.0, 1.81, 16.6], [0.96, 5.1, 17.74], [3.01, 3.43, 18.93], [1.01, 1.76, 20.09], [3.04, 0.08, 21.25], [1.0, 3.37, 22.38], [3.04, 1.66, 23.6], [3.04, 6.58, 2.35], [1.01, 8.25, 3.58], [3.04, 4.91, 4.72], [1.01, 6.55, 5.88], [3.03, 8.14, 7.06], [1.0, 9.79, 8.25], [3.04, 6.45, 9.38], [0.99, 8.13, 10.64], [3.07, 4.78, 11.74], [1.02, 6.59, 13.0], [3.03, 5.14, 14.25], [1.03, 8.4, 15.39], [3.02, 6.74, 16.59], [1.04, 10.06, 17.75], [3.06, 8.38, 18.9], [1.01, 6.72, 20.1], [3.03, 5.03, 21.23], [1.02, 8.33, 22.38], [3.04, 6.62, 23.6], [7.09, 6.59, 2.34], [5.07, 8.25, 3.58], [7.09, 4.9, 4.73], [5.06, 6.54, 5.87], [7.1, 8.14, 7.07], [5.07, 9.78, 8.25], [7.08, 6.44, 9.39], [5.06, 8.08, 10.5], [7.04, 4.77, 11.69], [5.06, 6.54, 12.98], [7.08, 5.16, 14.22], [5.01, 8.61, 15.15], [7.07, 6.78, 16.56], [5.07, 10.09, 17.78], [7.07, 8.39, 18.87], [5.06, 6.73, 20.06], [7.09, 5.04, 21.22], [5.06, 8.32, 22.38], [7.08, 6.63, 23.59], [5.09, 8.85, 12.71]]}, "notes_on_the_results": {"doubts": ["For Ge in place of Ni, with one Ni vacancy, at the boundary: in this narrow cell it can travel through its periodic image, by a closed row of displaced atoms or by leaving a part of itself behind, which is no lone defect's route. Such forms, and the hops whose proposed paths do so, were set aside. ", "For Ge in place of Ni, with one Ni vacancy, at the boundary: its route along [1-10] passes a form with an atom on another element's site, and such routes weren't sought systematically.", "For Ge in place of Ni, with one Ni vacancy, at the boundary: its route along [11-1] passes a form with an atom on another element's site, and such routes weren't sought systematically.", "For Ge in place of Ni, with one Ni vacancy, in the perfect crystal: its route in any direction passes a form with an atom on another element's site, and such routes weren't sought systematically."]}, "run_times": ["search for forms and paths on the learned potential PET-MAD, 4 runs (127 to 175 atoms): 31 to 3,713 s each on 16 vCPUs (AMD EPYC, AMD EPYC 9755).", "r²SCAN relaxations of forms, paths and saddles in our DFT code, 30 runs (127 to 175 atoms): 11 to 186 s each on one H100.", "force constants on the learned potential PET-MAD, from which DFT's optimiser starts, 24 runs (127 to 175 atoms): 31 to 252 s each on 8 vCPUs (AMD EPYC, AMD EPYC 9755, Intel Xeon).", "search for forms and paths on the learned potential PET-MAD, 25 runs (127 to 175 atoms): 3 to 1,100 s each on 8 vCPUs (AMD EPYC, AMD EPYC 9755, Intel Xeon).", "r²SCAN single point, with a search for lower electronic states, in our DFT code, 21 runs (127 to 175 atoms): 33 to 59 s each on one H100.", "PBEsol stresses of the perfect crystal, for its lattice, in our DFT code (2 atoms): 5 s on 16 vCPUs (AMD EPYC).", "PBEsol single point, with a search for lower electronic states, in our DFT code, 7 runs (127 to 175 atoms): 18 to 34 s each on one H100.", "RPBE stresses of the perfect crystal, for its lattice, in our DFT code (2 atoms): 7 s on 16 vCPUs (AMD EPYC).", "RPBE single point, with a search for lower electronic states, in our DFT code, 8 runs (127 to 175 atoms): 18 to 32 s each on one H100.", "r²SCAN single point, with a search for lower electronic states, in our DFT code, 2 runs (128 to 176 atoms): 32 to 45 s each on one H200.", "PBEsol single point, with a search for lower electronic states, in our DFT code, 2 runs (128 to 176 atoms): 20 to 24 s each on one H200.", "RPBE single point, with a search for lower electronic states, in our DFT code (176 atoms): 21 s on one H200.", "r²SCAN relaxations of forms, paths and saddles in our DFT code, 4 runs (127 atoms): 303 to 675 s each on 8 vCPUs (AMD EPYC 9755)."]}